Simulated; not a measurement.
{"formula": "Ba2CaTaO6", "space_group": "C2/m", "property": "Bader charges", "method": {"name": "r²SCAN, with Bader's analysis of the density", "program": "our DFT code", "known_error": "In our tests on over 100 crystals, our DFT code's and VASP's mean charges of an element differed by 0.01 e in the median, and by about 0.3 e at most, in perchlorates, where our DFT code's match a calculation with all the electrons."}, "notes": ["A Bader charge is not an oxidation state: in a salt it's usually smaller, and in an alloy it also counts how the atoms share the space.", "Our own script averages the atoms' charges, and gives any maximum of the density on a bond between two like atoms of a non-metal or metalloid to those atoms.", "Electrons between the atoms, as in an electride, count as an atom's unless the density has a maximum there.", "The values leave out spin–orbit coupling.", "The remaining notes are on the crystal's structure and ground state.", "Without a U, r²SCAN can turn an insulating oxide or halide with moments into a metal.", "r²SCAN can give a metal moments that are too large, or that the real one lacks, and can choose the wrong order."], "structure": {"cell": {"a": 10.407, "b": 5.999, "c": 6.043, "beta": 125.37}, "sites": [["Ba", "4i", 0.2496, 0, 0.7477], ["Ca", "2a", 0, 0, 0], ["Ta", "2d", 0, 0.5, 0.5], ["O", "4i", 0.2684, 0, 0.2213], ["O", "8j", 0.0246, 0.2668, 0.2938]], "relaxed_in": "r²SCAN", "starting_structure": "a calculated one from the Open Quantum Materials Database"}, "values": {"mean_charges_e": {"Ba": 1.6, "Ca": 1.57, "Ta": 2.99, "O": -1.29}, "mean_basin_volumes_Å3": {"Ba": 23.4, "Ca": 10.9, "Ta": 8.8, "O": 14.5}}, "ground_state": {"method": "r²SCAN", "program": "our DFT code", "energy_above_hull_meV_per_atom": 81, "magnetic_order": "ferromagnetic"}, "run_times": {"this_property": ["Our DFT code, r²SCAN single point with Bader charges (10 atoms, 576 k-points, spin-polarised): 40 s on 16 vCPUs (AMD EPYC)."]}}